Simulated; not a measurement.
{"formula": "Bi2Te3", "space_group": "R-3m", "property": "a calculation that gave no result", "of": "the electronic and static permittivities, Born charges and optical vibrations at Γ", "method": {"name": "the dielectric response, starting from the crystal as relaxed in HSE06+D3", "program": "our DFT code", "in_general": "Perturbation theory gives the electronic permittivity and Born charges, without dispersion corrections. Where it can't take the ground state's functional, the crystal is relaxed in another. Harmonic vibrations give the ions' part. Against measurements, r²SCAN's electronic permittivity was typically 5% off (HSE06's 2%), at worst 31% high or 66% low, and the top frequency 3%. Across 120 crystals, r²SCAN's static permittivity was typically 4% off below 20, and 21% above. Our DFT code gives the electrons' response and force constants. A repeat uses VASP. Our own scripts take slopes where VASP gives only forces or Berry phases, impose symmetry and sum rules, find the modes, and apply Gonze and Lee's formulas."}, "notes": ["Its times may leave out other runs that it had begun."], "structure": {"cell": {"a": 4.316, "c": 30.119}, "sites": [["Bi", "6c", 0, 0, 0.3999], ["Te", "3a", 0, 0, 0], ["Te", "6c", 0, 0, 0.21]], "relaxed_in": "HSE06+D3", "starting_structure": "a measured one from the Crystallography Open Database"}, "notes_on_the_results": {"notes": ["It was stopped before it finished."]}, "run_times": {"this_calculation": ["Our DFT code, HSE06+D3 DFPT Γ-point phonons with their ground state (5 atoms, 121 k-points): 51 min on 16 vCPUs (AMD EPYC).", "Our DFT code, r²SCAN DFPT Γ-point phonons with their ground state, 2 runs (5 atoms): 3.9 min (338 k-points) and 4.5 min (121 k-points) on 16 vCPUs (Intel Xeon).", "Our DFT code, HSE06 single point (5 atoms, 50 k-points): 16 s on 16 vCPUs (Intel Xeon).", "Our DFT code, HSE06 DFPT permittivity and Born charges with their ground state (5 atoms, 50 k-points): 23 min on 16 vCPUs (Intel Xeon).", "Our DFT code, HSE06 DFPT permittivity and Born charges with their ground state, unfinished (5 atoms, 256 k-points): 5.0 h on 16 vCPUs (Intel Xeon).", "Together these used 102 vCPU-hours."]}}